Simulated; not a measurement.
{"formula": "BaHgSe2", "space_group": "Pmc2_1", "property": "the gap in a hybrid made for molecules, with unscreened exchange at long range", "method": {"name": "a long-range corrected hybrid, starting from the crystal as relaxed in r²SCAN+rVV10", "program": "dft", "settings": {"hybrid": "LC-wPBE"}, "run_in": "LC-ωPBE", "as_run": ["The DFT code calculated the crystal as relaxed in r²SCAN+rVV10, with no atom moved, in LC-ωPBE, which has no exact exchange at short range and 100% at long range, on PBE."], "in_general": "CAM-B3LYP (Yanai et al., 2004) and LC-ωPBE (Vydrov and Scuseria, 2006) lack a crystal's screening. Spin–orbit coupling and zero-point motion are left out. Allowing for those, in our tests CAM-B3LYP's gaps were 1 to 3 eV too wide in semiconductors and main-group oxides, and LC-ωPBE's 4 to 5, reaching 5 and 7 with partly filled d shells. CAM-B3LYP was within about 1 eV in alkali halides and alkaline-earth fluorides. The DFT code gives the levels and the moments. Our own scripts find the band edges, taking levels between the k-mesh's points from a like hybrid of shorter range."}, "notes": ["The DFT code calculated the crystal as relaxed in r²SCAN+rVV10, with no atom moved, in LC-ωPBE, which has no exact exchange at short range and 100% at long range, on PBE."], "values": {"band_gap_by_LC-ωPBE_in_eV": 5.81}, "structure": {"cell": {"a": 4.374, "b": 14.906, "c": 7.608}, "sites": [["Ba", "2a", 0, 0.1012, 0], ["Ba", "2a", 0, 0.3916, 0.3201], ["Hg", "2b", 0.5, 0.1433, 0.5066], ["Hg", "2b", 0.5, 0.3515, 0.8395], ["Se", "2a", 0, 0.2263, 0.621], ["Se", "2b", 0.5, 0.0164, 0.2755], ["Se", "2b", 0.5, 0.2603, 0.1116], ["Se", "2b", 0.5, 0.4701, 0.6113]], "relaxed_in": "r²SCAN+rVV10", "starting_structure": "a measured one from the Crystallography Open Database"}, "notes_on_the_results": {"notes": ["Band gap (LC-ωPBE): 5.81 eV, indirect, from a point near k = (0.05, 0, 0) to the zone-boundary point k = (0, 0.5, 0). At their nearest, the two edges' k-points lie 0.22 Å⁻¹ apart. The least direct gap is 5.88 eV, at the zone-boundary point k = (0, 0.5, 0). r²SCAN+rVV10's own gap is 1.16 eV, and its least direct gap is 1.20 eV. Here k is in the reciprocal axes of the conventional cell."]}, "run_times": {"this_calculation": ["LC-ωPBE single point (16 atoms, 30 k-points): 4.9 min on 32 vCPUs (Intel Xeon).", "The DFT code, double-range-separated hybrid single point with band energies (16 atoms, 30 k-points, bands at 6 k-points): 3.5 min on 32 vCPUs (AMD EPYC).", "Together these used 4.5 vCPU-hours."]}}